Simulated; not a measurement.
{"material": "RuAl(110) on La₂SiO₅(100) (X1 oxyorthosilicate structure)", "family": "metal films on ceramics with which they would react", "design": {"metal": "RuAl(110)", "substrate": "La2SiO5(100)"}, "interface": "RuAl(110) on La₂SiO₅(100) (X1 oxyorthosilicate structure)", "metal_structure": "caesium chloride", "model": "A clean film on a clean face, at 0 K. It is strained to a common cell with at least six of its atoms to a layer, and never to a smaller one or a multiple of that, even where the two lattices match, so it usually meets the face at many different sites. The work of adhesion is the work to part them, or twice the metal's surface energy if that is less. The contact angle follows from it by the Young–Dupré equation.", "method": "r²SCAN+rVV10 with PAW at 450 eV, in the DFT code. The learned potential PET-MAD searched for the face's reconstruction and the film's placing, and DFT relaxed the lowest that it found, with the ceramic's lower half held and the film's outer layers rigid. There is no dipole correction. Each material's crystal and surface energy, and an insulator's band edges, were calculated once beforehand, and aren't among this design's timed runs.", "check_against_measurements": {"summary": "This method failed its check. On 45 pairs that would react, changes in the work of adhesion were 1.3 J/m² from those of liquid drops, mostly read at second hand, where 0.45 was allowed and predicting none gives 0.94. Under half of the large changes had the right sign. The drops' works were divided by 0.78, for temperature. A real drop lies on the products of its reaction, while this film lies on the unreacted crystal. The angle was not scored, and the height and any barrier are unchecked.", "properties": {}}, "known_limit": "The work to part is the strained film's, while the metal's surface energy is the unstrained one. The contact angle, the cap on the work of adhesion and any interface energy therefore mix the two, and may be biased where the strain changes the film's area by over 5%, as it does in this cell. The size of that bias wasn't calculated.", "warnings": ["The film is perfectly ordered, and none of its elements is let gather at a face. Its contact angle is only formal."], "work_of_adhesion_J_per_m2": 1.08, "work_to_part_J_per_m2": 1.08, "work_to_part_before_sides_relax_J_per_m2": 1.73, "work_to_part_by_PET_MAD_J_per_m2": 0.75, "given_back_as_sides_relax_J_per_m2": {"film": 0.29, "ceramic": 0.36}, "contact_angle_degrees": 127, "metal_surface_energy_J_per_m2": 2.7, "ceramic_surface_energy_mean_of_both_faces_J_per_m2": 1.08, "first_layer_above_highest_ceramic_atom_angstrom": 2.26, "first_layer_to_nearest_ceramic_atom": {"Al–O": {"least_angstrom": 1.86, "mean_angstrom": 3.03, "film_atoms": 9, "film_atoms_near_the_least": 2, "near_means_within_angstrom": 0.35}, "Al–La": {"least_angstrom": 3.03, "mean_angstrom": 3.47, "film_atoms": 9, "film_atoms_near_the_least": 2, "near_means_within_angstrom": 0.35}, "Al–Si": {"least_angstrom": 3.16, "mean_angstrom": 3.92, "film_atoms": 9, "film_atoms_near_the_least": 4, "near_means_within_angstrom": 0.35}, "Ru–O": {"least_angstrom": 2.23, "mean_angstrom": 3.0, "film_atoms": 9, "film_atoms_near_the_least": 3, "near_means_within_angstrom": 0.35}, "Ru–La": {"least_angstrom": 2.82, "mean_angstrom": 3.41, "film_atoms": 9, "film_atoms_near_the_least": 2, "near_means_within_angstrom": 0.35}, "Ru–Si": {"least_angstrom": 3.22, "mean_angstrom": 3.91, "film_atoms": 9, "film_atoms_near_the_least": 4, "near_means_within_angstrom": 0.35}}, "in_the_top_angstrom_of_a_cell_of_the_bare_face": "6 O, 2 La and 2 Si", "area_angstrom2": 104.9, "film_principal_strains": [-0.0351, -0.0358], "angle_as_laid_between_film_shortest_in_plane_bond_and_face_shortest_repeat_degrees": 19.5, "k_mesh": [4, 2, 1], "electron_barrier_with_HSE06_edges_eV": 2.83, "ceramic_HSE06_gap_on_its_mesh_eV": 6.28, "barrier_range_over_the_middle_atoms_eV": 0.71, "barrier_definition": "The bulk's HSE06 conduction edge, lined up on the electrostatic potential at the slab's middle atoms, less the slab's r²SCAN+rVV10 Fermi level. The range is the span of those atoms' line-ups. That span is between single sites of a thin, relaxed slab, and isn't the mean's error. In 173 test designs the innermost atoms alone moved the mean by at most about 0.25 eV.", "bulk_HSE06_and_r2SCAN_edges_seconds_on_16_CPUs": 377, "crystals": ["La₂SiO₅ is indexed in P21/c, with a = 9.288 Å, b = 7.463 Å, c = 7.031 Å, β = 108.5°, as DFT relaxed it. It started from the Materials Project's entry mp-5152, which PET-MAD relaxed first.", "RuAl is indexed in Pm-3m, with a = 2.977 Å, as DFT relaxed it. It started from the Crystallography Open Database's entry 1527371, which PET-MAD relaxed first."], "structure_relaxed_by_PET_MAD": {"cell_angstrom": [[0.0, 7.031, 0.0], [-14.926, 0.0, 0.0], [0.0, 0.0, 26.725]], "elements": ["O", "O", "O", "O", "La", "La", "La", "La", "O", "O", "O", "O", "Si", "Si", "Si", "Si", "O", "O", "O", "O", "O", "O", "O", "O", "O", "O", "O", "O", "La", "La", "La", "La", "La", "La", "La", "La", "O", "O", "O", "O", "O", "O", "O", "O", "O", "O", "O", "O", "Si", "Si", "Si", "Si", "O", "O", "O", "O", "La", "La", "La", "La", "O", "O", "O", "O", "Al", "Al", "Al", "Al", "Al", "Al", "Al", "Al", "Al", "Ru", "Ru", "Ru", "Ru", "Ru", "Ru", "Ru", "Ru", "Ru", "Al", "Al", "Al", "Al", "Al", "Al", "Al", "Al", "Al", "Ru", "Ru", "Ru", "Ru", "Ru", "Ru", "Ru", "Ru", "Ru", "Al", "Al", "Al", "Al", "Al", "Al", "Al", "Al", "Al", "Ru", "Ru", "Ru", "Ru", "Ru", "Ru", "Ru", "Ru", "Ru", "Al", "Al", "Al", "Al", "Al", "Al", "Al", "Al", "Al", "Ru", "Ru", "Ru", "Ru", "Ru", "Ru", "Ru", "Ru", "Ru"], "positions_angstrom": [[-2.059, 3.376, 5.5], [-9.522, 3.376, 5.5], [-1.668, 6.892, 5.501], [-9.131, 6.892, 5.501], [-4.406, 3.272, 5.561], [-11.868, 3.272, 5.561], [-6.784, 6.788, 5.561], [-14.246, 6.788, 5.561], [-4.18, 5.598, 5.518], [-11.643, 5.598, 5.518], [-7.01, 2.082, 5.517], [-14.473, 2.082, 5.517], [-0.591, 3.194, 6.141], [-8.054, 3.194, 6.141], [-3.137, 6.709, 6.142], [-10.6, 6.709, 6.142], [-4.153, 1.001, 6.192], [-11.616, 1.001, 6.192], [-7.038, 4.517, 6.192], [-14.501, 4.517, 6.192], [-0.87, 2.943, 7.774], [-8.333, 2.943, 7.774], [-2.858, 6.459, 7.774], [-10.321, 6.459, 7.774], [-6.56, 6.822, 7.823], [-14.023, 6.822, 7.823], [-4.633, 3.306, 7.822], [-12.096, 3.306, 7.822], [-4.654, 0.99, 8.697], [-12.117, 0.99, 8.697], [-6.54, 4.506, 8.697], [-14.003, 4.506, 8.697], [-0.952, 0.757, 8.94], [-8.408, 0.772, 8.986], [-2.8, 4.28, 9.008], [-10.264, 4.284, 9.004], [-2.824, 1.927, 9.782], [-10.253, 2.009, 9.782], [-0.946, 5.503, 9.762], [-8.366, 5.46, 9.803], [-4.763, 5.918, 10.09], [-12.263, 5.672, 9.94], [-6.405, 2.298, 9.982], [-13.824, 2.155, 9.997], [-0.554, 0.802, 11.446], [-7.909, 0.841, 11.448], [-3.459, 4.217, 11.427], [-10.796, 4.308, 11.572], [-4.362, 5.579, 11.659], [-11.805, 5.63, 11.541], [-6.802, 2.076, 11.58], [-14.402, 2.055, 11.542], [-0.492, 3.304, 11.765], [-7.756, 3.288, 12.128], [-3.251, 6.6, 12.328], [-10.736, 6.831, 11.776], [-0.798, 5.558, 12.126], [-8.379, 5.613, 12.177], [-2.886, 2.009, 12.109], [-10.176, 2.036, 12.176], [-5.73, 5.568, 12.572], [-13.175, 5.693, 12.428], [-5.418, 1.77, 12.395], [-13.177, 1.912, 12.614], [-15.869, 6.191, 15.058], [-17.606, 8.594, 15.064], [-20.795, 6.206, 14.396], [-19.194, 10.953, 14.884], [-22.564, 8.551, 14.875], [-25.853, 6.233, 14.829], [-24.21, 10.916, 14.981], [-27.617, 8.529, 14.386], [-14.278, 10.854, 14.944], [-13.411, 6.091, 14.575], [-15.148, 8.501, 14.811], [-18.272, 6.308, 14.581], [-16.731, 10.896, 14.873], [-20.092, 8.646, 14.569], [-23.365, 6.217, 14.83], [-21.734, 10.899, 14.773], [-25.07, 8.587, 14.852], [-26.689, 10.898, 14.863], [-14.239, 7.372, 16.917], [-15.901, 9.717, 16.99], [-19.235, 7.398, 16.85], [-17.591, 12.102, 16.95], [-20.882, 9.735, 16.898], [-24.2, 7.393, 16.989], [-22.533, 12.073, 16.96], [-25.86, 9.742, 17.0], [-27.53, 12.093, 16.936], [-15.068, 12.059, 17.033], [-16.744, 7.386, 17.031], [-20.064, 12.116, 16.904], [-18.425, 9.755, 17.021], [-21.687, 7.381, 16.924], [-25.044, 12.092, 17.002], [-23.361, 9.731, 17.0], [-26.712, 7.404, 16.914], [-13.403, 9.702, 16.948], [-15.91, 6.22, 19.119], [-17.568, 8.564, 19.119], [-20.885, 6.22, 19.119], [-19.227, 10.908, 19.119], [-22.544, 8.564, 19.119], [-25.86, 6.22, 19.119], [-24.202, 10.908, 19.119], [-27.519, 8.564, 19.119], [-14.251, 10.908, 19.119], [-13.422, 6.22, 19.12], [-15.081, 8.564, 19.12], [-18.398, 6.22, 19.12], [-16.739, 10.908, 19.12], [-20.056, 8.564, 19.12], [-23.373, 6.22, 19.12], [-21.714, 10.908, 19.12], [-25.031, 8.564, 19.12], [-26.69, 10.908, 19.12], [-14.251, 7.392, 21.224], [-15.91, 9.736, 21.224], [-19.227, 7.392, 21.224], [-17.568, 12.08, 21.224], [-20.885, 9.736, 21.224], [-24.202, 7.392, 21.224], [-22.544, 12.08, 21.224], [-25.86, 9.736, 21.224], [-27.519, 12.08, 21.224], [-15.081, 12.08, 21.225], [-16.739, 7.392, 21.225], [-20.056, 12.08, 21.225], [-18.398, 9.736, 21.225], [-21.714, 7.392, 21.225], [-25.031, 12.08, 21.225], [-23.373, 9.736, 21.225], [-26.69, 7.392, 21.225], [-13.422, 9.736, 21.225]]}, "structure_relaxed_by_DFT": {"cell_angstrom": [[0.0, 7.031, 0.0], [-14.926, 0.0, 0.0], [0.0, 0.0, 26.725]], "elements": ["O", "O", "O", "O", "La", "La", "La", "La", "O", "O", "O", "O", "Si", "Si", "Si", "Si", "O", "O", "O", "O", "O", "O", "O", "O", "O", "O", "O", "O", "La", "La", "La", "La", "La", "La", "La", "La", "O", "O", "O", "O", "O", "O", "O", "O", "O", "O", "O", "O", "Si", "Si", "Si", "Si", "O", "O", "O", "O", "La", "La", "La", "La", "O", "O", "O", "O", "Al", "Al", "Al", "Al", "Al", "Al", "Al", "Al", "Al", "Ru", "Ru", "Ru", "Ru", "Ru", "Ru", "Ru", "Ru", "Ru", "Al", "Al", "Al", "Al", "Al", "Al", "Al", "Al", "Al", "Ru", "Ru", "Ru", "Ru", "Ru", "Ru", "Ru", "Ru", "Ru", "Al", "Al", "Al", "Al", "Al", "Al", "Al", "Al", "Al", "Ru", "Ru", "Ru", "Ru", "Ru", "Ru", "Ru", "Ru", "Ru", "Al", "Al", "Al", "Al", "Al", "Al", "Al", "Al", "Al", "Ru", "Ru", "Ru", "Ru", "Ru", "Ru", "Ru", "Ru", "Ru"], "positions_angstrom": [[-2.059, 3.376, 5.5], [-9.522, 3.376, 5.5], [-1.668, 6.892, 5.501], [-9.131, 6.892, 5.501], [-4.406, 3.272, 5.561], [-11.868, 3.272, 5.561], [-6.784, 6.788, 5.561], [-14.246, 6.788, 5.561], [-4.18, 5.598, 5.518], [-11.643, 5.598, 5.518], [-7.01, 2.082, 5.517], [-14.473, 2.082, 5.517], [-0.591, 3.194, 6.141], [-8.054, 3.194, 6.141], [-3.137, 6.709, 6.142], [-10.6, 6.709, 6.142], [-4.153, 1.001, 6.192], [-11.616, 1.001, 6.192], [-7.038, 4.517, 6.192], [-14.501, 4.517, 6.192], [-0.87, 2.943, 7.774], [-8.333, 2.943, 7.774], [-2.858, 6.459, 7.774], [-10.321, 6.459, 7.774], [-6.56, 6.822, 7.823], [-14.023, 6.822, 7.823], [-4.633, 3.306, 7.822], [-12.096, 3.306, 7.822], [-4.654, 0.99, 8.697], [-12.117, 0.99, 8.697], [-6.54, 4.506, 8.697], [-14.003, 4.506, 8.697], [-0.951, 0.752, 8.902], [-8.408, 0.763, 8.943], [-2.795, 4.272, 8.969], [-10.261, 4.275, 8.954], [-2.818, 1.938, 9.765], [-10.254, 2.014, 9.77], [-0.94, 5.509, 9.746], [-8.368, 5.472, 9.785], [-4.753, 5.889, 10.035], [-12.249, 5.68, 9.903], [-6.409, 2.292, 9.943], [-13.837, 2.192, 9.934], [-0.518, 0.827, 11.423], [-7.898, 0.841, 11.433], [-3.442, 4.222, 11.415], [-10.796, 4.303, 11.55], [-4.347, 5.586, 11.607], [-11.799, 5.626, 11.497], [-6.788, 2.078, 11.54], [-14.348, 2.065, 11.497], [-0.402, 3.32, 11.824], [-7.734, 3.3, 12.086], [-3.24, 6.622, 12.256], [-10.72, 6.823, 11.739], [-0.792, 5.589, 12.094], [-8.4, 5.614, 12.116], [-2.863, 2.012, 12.081], [-10.16, 2.034, 12.114], [-5.712, 5.61, 12.524], [-13.161, 5.682, 12.392], [-5.406, 1.78, 12.357], [-13.049, 1.863, 12.477], [-15.844, 6.179, 15.068], [-17.652, 8.592, 15.079], [-20.759, 6.202, 14.328], [-19.194, 10.97, 14.884], [-22.601, 8.565, 14.872], [-25.83, 6.232, 14.827], [-24.222, 10.922, 14.993], [-27.669, 8.53, 14.28], [-14.286, 10.834, 14.932], [-13.392, 6.08, 14.579], [-15.192, 8.5, 14.836], [-18.243, 6.288, 14.576], [-16.739, 10.89, 14.885], [-20.124, 8.669, 14.591], [-23.324, 6.222, 14.881], [-21.743, 10.918, 14.826], [-25.115, 8.589, 14.891], [-26.696, 10.886, 14.863], [-14.246, 7.364, 16.942], [-15.908, 9.712, 17.019], [-19.24, 7.392, 16.863], [-17.607, 12.102, 16.974], [-20.885, 9.725, 16.954], [-24.206, 7.397, 17.025], [-22.565, 12.076, 17.021], [-25.86, 9.751, 17.037], [-27.544, 12.092, 16.968], [-15.077, 12.043, 17.041], [-16.75, 7.382, 17.042], [-20.1, 12.11, 16.906], [-18.433, 9.76, 17.036], [-21.691, 7.381, 16.928], [-25.069, 12.093, 17.012], [-23.357, 9.739, 17.011], [-26.719, 7.407, 16.916], [-13.4, 9.696, 16.943], [-15.921, 6.219, 19.124], [-17.579, 8.563, 19.124], [-20.896, 6.219, 19.124], [-19.238, 10.907, 19.124], [-22.555, 8.563, 19.124], [-25.872, 6.219, 19.124], [-24.213, 10.907, 19.124], [-27.53, 8.563, 19.124], [-14.262, 10.907, 19.124], [-13.433, 6.219, 19.124], [-15.092, 8.563, 19.124], [-18.409, 6.219, 19.124], [-16.75, 10.907, 19.124], [-20.067, 8.563, 19.124], [-23.384, 6.219, 19.124], [-21.725, 10.907, 19.124], [-25.042, 8.563, 19.124], [-26.701, 10.907, 19.124], [-14.262, 7.391, 21.229], [-15.921, 9.735, 21.229], [-19.238, 7.391, 21.229], [-17.579, 12.079, 21.229], [-20.896, 9.735, 21.229], [-24.213, 7.391, 21.229], [-22.555, 12.079, 21.229], [-25.872, 9.735, 21.229], [-27.53, 12.079, 21.229], [-15.092, 12.079, 21.229], [-16.75, 7.391, 21.229], [-20.067, 12.079, 21.229], [-18.409, 9.735, 21.229], [-21.725, 7.391, 21.229], [-25.042, 12.079, 21.229], [-23.384, 9.735, 21.229], [-26.701, 7.391, 21.229], [-13.433, 9.735, 21.229]]}, "notes_on_the_results": {"warnings": ["The ceramic's top, from which the height is taken, is at its highest O, and 0.34 Å above the bare face's. Of the atoms in its outer 1 Å, 5 of 12 O have risen by 0.12 to 0.35 Å and 2 of 12 O have sunk by 0.31 to 0.40 Å. The rest have kept their heights within 0.1 Å.", "By PET-MAD's energies of known phases, these two would react, by 0.10 eV an atom. This is their contact before any new phase has grown."]}, "run_times": ["search of a film's placings with PET-MAD (136 atoms): 172 s on 16 vCPUs (AMD EPYC).", "r²SCAN+rVV10 relaxation of a slab, 5 runs (64 to 136 atoms): 46 to 353 s each on 16 vCPUs (AMD EPYC, Intel Xeon).", "r²SCAN+rVV10 levels of a slab (136 atoms): 211 s on 16 vCPUs (Intel Xeon)."]}